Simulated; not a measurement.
{"material": "amorphous SiO₂/largely crystalline HfO₂ with an oxide layer of 50% Lu and 50% P", "family": "dipole layers between amorphous silica and largely crystalline hafnia", "design": {"dopant": "P", "codopant": "Lu", "share": 50}, "added_cations_1e14_per_cm2": {"Lu": 3.63, "P": 3.63}, "method": "Learned potentials made this structure. NEP89 quenched the two films, and PET-MAD relaxed them, and then, with every mass set to 25 u, melted the middle of the stack at 5000 K, held it at 3200 K for 4.5 ps, cooled it to 1400 K in 9 ps and then to 100 K, and relaxed it. r²SCAN at 500 eV (PAW, Γ point, dipole correction) then relaxed it for up to 12 steps, towards 0.12 eV/Å. Atoms tagged 0 stayed where the potentials put them, and those tagged 2 moved as one body. The undoped stacks' and crystalline oxides' values were calculated beforehand in the DFT code, with the same PAW files. A threshold shift is the vacuum step of a blank, which is the same stack with a layer of HfO₂, less this stack's. In trials with P alone, no chain of bonds joined the silica to the hafnia in 3 of 16 cells. The shift of such a cell is that of two separate faces with the oxide between them, and not of a bonded gate stack.", "check_against_measurements": "This method missed its check: for six elements, differences between mean shifts were 0.32 V off, where 0.25 was allowed and predicting no change gives 0.44. That supports a large change's direction, and not its size. The other quantities are unchecked. No measured shift was compared for Lu. No measured shift was compared for P.", "limits": "There is no silicon channel, gate metal or fixed charge, and the layer was put at the interface by hand. The potentials have no explicit long-range electrostatics. PET-MAD's energies favour large dipoles more than r²SCAN's do, so it probably exaggerates differences between layers. The slab's free faces can set its gap. The melt's height is fixed by an assumed volume for each oxide, which the added thickness mostly repeats.", "note": "This is one small glass. Its step scatters from glass to glass by 0.6 to 1.2 V, depending on the layer, so only the mean of many is a prediction. A state's shares are as the DFT code divides it among the atoms, and another division would give other shares.", "zero_of_the_shifts": "The blank only adds HfO₂ to HfO₂, which should shift nothing, yet its vacuum step lies 0.26 ± 0.05 V from that of the stack with no layer, for an unknown cause. So the zero of these shifts is unsure by about that much, and those from the blank were mostly more negative than the measured ones.", "threshold_shift_of_all_cells_V": {"mean": -0.295, "standard_error": 0.094, "cells": 126, "mean_from_the_stack_with_no_layer": -0.034}, "r2SCAN": {"vacuum_step_hafnia_less_silica_eV": -0.43, "slab_gap_eV": 4.25, "highest_filled_state_shares": {"O": 0.95, "Si": 0.0, "Hf": 0.05, "P": 0.0, "Lu": 0.0}, "lowest_empty_state_shares": {"O": 0.42, "Si": 0.01, "Hf": 0.54, "P": 0.01, "Lu": 0.02}, "threshold_shift_V": -0.936, "largest_force_left_eV_per_angstrom": 0.104, "dopants": {"Lu": {"effective_coordination_number": 4.97, "oxygen_bond_angstrom": 2.196, "share_of_its_oxygens_on_Si": 0.39, "share_of_its_oxygens_on_Hf": 0.39}, "P": {"effective_coordination_number": 3.93, "oxygen_bond_angstrom": 1.539, "share_of_its_oxygens_on_Si": 0.19, "share_of_its_oxygens_on_Hf": 0.44}}, "Si_O_Si_bridges": 43, "oxygens_on_one_Si": 10, "O_O_bonds": 0}, "structure_from_the_learned_potentials": {"cell_angstrom": [10.5, 10.5, 30.0], "elements": "O O O O O Si Si O Si Si Si Si O O O O O O Si O O O Si O Si Si O Si Si O O O O O O Si O O O O Si O O O O Si Si Si O O O Si Si Si O O O O O O O Si O O O Si O O Si Si O O Hf O O O Hf Hf O O O O Hf O O Hf O O Hf O Hf O O O Hf O O O O O Hf Hf O O O O O O O Hf O O O O O O O Hf Hf Hf Hf O O O O O Hf O O Hf Hf O O Hf Hf O O Hf Hf O Hf Hf O O P O O O O P O P O P O O Lu O Lu O Lu O O O O O Lu O", "tags": "000111011101001011000011101100111010001100010100101011000010011110001111122112112121112111222211122221122222211211121122211122222212112112111221111111111111111111111111", "positions_angstrom": [[0.65, 7.372, 8.816], [7.923, 1.244, 9.045], [8.606, 9.774, 6.032], [4.077, 2.287, 13.055], [3.912, 7.025, 13.221], [7.627, 7.22, 10.113], [7.054, 9.508, 6.475], [7.395, 5.933, 11.07], [7.938, 2.872, 9.445], [6.245, 4.815, 11.084], [3.577, 5.791, 7.407], [4.664, 7.528, 14.549], [9.646, 9.429, 8.34], [1.666, 3.479, 5.48], [9.094, 7.825, 10.362], [0.365, 2.667, 7.578], [2.503, 1.004, 11.487], [2.496, 6.507, 11.198], [6.63, 6.561, 7.21], [2.725, 1.775, 7.102], [2.504, 6.864, 6.808], [7.392, 6.573, 8.655], [3.071, 7.797, 12.042], [0.045, 1.136, 11.202], [7.227, 10.404, 13.278], [6.426, 0.661, 8.782], [5.548, 0.274, 10.093], [9.247, 1.743, 11.876], [10.016, 9.482, 6.772], [9.395, 3.806, 5.707], [8.863, 2.912, 10.786], [9.456, 9.873, 15.727], [6.551, 8.347, 10.429], [0.58, 0.2, 6.589], [5.93, 9.8, 12.503], [1.262, 1.297, 7.591], [8.175, 3.65, 8.02], [7.003, 2.709, 5.781], [6.567, 3.529, 10.14], [4.821, 5.392, 10.655], [0.353, 3.848, 6.431], [1.536, 0.612, 9.02], [5.041, 6.431, 7.499], [4.063, 8.665, 11.043], [3.737, 4.37, 6.661], [0.434, 2.484, 14.245], [5.783, 1.675, 6.09], [3.136, 2.977, 6.096], [8.185, 0.53, 12.099], [4.432, 2.27, 5.363], [2.134, 8.864, 12.765], [7.929, 3.869, 6.434], [3.208, 5.258, 10.432], [1.273, 0.352, 10.582], [6.676, 9.743, 8.048], [6.801, 7.912, 6.305], [5.627, 1.62, 7.725], [6.175, 0.134, 5.648], [6.184, 4.565, 12.779], [0.434, 5.36, 7.048], [0.163, 8.031, 6.355], [10.296, 8.519, 9.538], [0.796, 9.298, 10.548], [8.545, 1.266, 18.804], [9.563, 2.349, 13.342], [0.928, 6.899, 7.261], [2.892, 5.455, 8.838], [7.207, 5.324, 6.323], [5.495, 9.407, 11.0], [2.782, 2.545, 12.132], [2.838, 3.759, 11.02], [1.569, 2.888, 13.148], [10.296, 7.138, 18.701], [1.495, 0.135, 22.624], [10.239, 8.24, 24.634], [6.156, 1.389, 20.797], [6.782, 8.171, 18.375], [3.242, 1.552, 23.107], [5.523, 6.699, 18.56], [0.265, 8.73, 20.356], [6.743, 0.182, 24.579], [7.256, 9.477, 19.844], [10.24, 6.8, 23.111], [1.985, 8.8, 18.068], [8.303, 6.746, 18.881], [9.181, 10.188, 19.947], [4.99, 7.915, 22.82], [3.049, 6.709, 21.105], [2.263, 8.413, 20.102], [0.866, 1.13, 18.205], [4.991, 9.388, 24.209], [8.502, 5.386, 22.625], [3.241, 0.182, 24.58], [8.488, 7.912, 22.823], [3.63, 8.883, 16.8], [4.493, 8.413, 20.354], [10.384, 5.531, 17.446], [6.737, 8.241, 24.637], [4.991, 2.666, 22.817], [6.743, 5.431, 24.579], [4.992, 4.137, 24.208], [1.63, 1.466, 20.117], [2.882, 10.316, 20.027], [10.244, 5.431, 24.584], [3.242, 5.433, 24.582], [3.242, 8.242, 24.635], [8.502, 0.135, 22.625], [1.494, 5.385, 22.625], [10.244, 0.18, 24.582], [1.784, 5.122, 20.499], [6.326, 4.496, 20.48], [8.492, 2.663, 22.822], [3.369, 2.038, 21.023], [1.22, 3.421, 19.621], [8.801, 3.17, 17.184], [1.491, 7.913, 22.824], [10.211, 6.004, 20.618], [0.634, 10.125, 16.849], [3.24, 6.802, 23.109], [6.739, 6.802, 23.111], [1.492, 9.387, 24.21], [2.64, 2.936, 17.042], [6.83, 6.848, 21.054], [6.598, 2.853, 18.46], [4.996, 0.139, 22.624], [10.243, 2.99, 24.632], [8.492, 9.386, 24.209], [6.74, 2.992, 24.633], [1.494, 2.663, 22.82], [1.494, 4.136, 24.209], [5.127, 2.946, 20.063], [3.244, 2.991, 24.634], [5.116, 9.505, 18.101], [4.985, 10.29, 20.084], [6.741, 1.553, 23.109], [1.877, 9.137, 15.631], [3.246, 0.521, 16.555], [8.495, 4.137, 24.209], [4.993, 6.215, 20.39], [3.742, 4.555, 20.017], [8.185, 5.401, 20.497], [10.243, 1.55, 23.108], [4.993, 5.388, 22.623], [10.328, 1.119, 20.917], [3.746, 1.896, 17.097], [0.148, 3.681, 15.307], [6.158, 6.793, 14.2], [0.944, 1.118, 15.002], [7.288, 8.728, 16.49], [6.908, 5.46, 13.929], [4.183, 7.095, 16.026], [8.469, 8.73, 15.485], [4.454, 9.16, 14.762], [8.105, 2.717, 18.506], [4.203, 1.695, 18.58], [6.771, 4.521, 15.145], [0.609, 3.367, 17.521], [6.825, 1.071, 14.264], [9.096, 5.1, 15.781], [9.731, 9.139, 18.178], [5.661, 2.705, 14.378], [8.73, 3.658, 19.583], [9.121, 7.362, 15.589], [4.898, 2.341, 16.227], [8.366, 5.661, 13.684], [1.712, 6.558, 19.123], [2.644, 10.342, 14.095], [7.879, 9.083, 14.063]]}, "structure_after_r2SCAN": {"cell_angstrom": [10.5, 10.5, 30.0], "elements": "O O O O O Si Si O Si Si Si Si O O O O O O Si O O O Si O Si Si O Si Si O O O O O O Si O O O O Si O O O O Si Si Si O O O Si Si Si O O O O O O O Si O O O Si O O Si Si O O Hf O O O Hf Hf O O O O Hf O O Hf O O Hf O Hf O O O Hf O O O O O Hf Hf O O O O O O O Hf O O O O O O O Hf Hf Hf Hf O O O O O Hf O O Hf Hf O O Hf Hf O O Hf Hf O Hf Hf O O P O O O O P O P O P O O Lu O Lu O Lu O O O O O Lu O", "tags": "000111011101001011000011101100111010001100010100101011000010011110001111122112112121112111222211122221122222211211121122211122222212112112111221111111111111111111111111", "positions_angstrom": [[0.65, 7.372, 8.816], [7.923, 1.244, 9.045], [8.606, 9.774, 6.032], [4.026, 2.23, 13.058], [3.939, 7.052, 13.134], [7.632, 7.231, 10.107], [7.054, 9.508, 6.475], [7.407, 5.935, 11.044], [7.936, 2.875, 9.434], [6.246, 4.835, 11.042], [3.577, 5.791, 7.407], [4.676, 7.578, 14.46], [9.646, 9.429, 8.34], [1.666, 3.479, 5.48], [9.1, 7.822, 10.36], [0.365, 2.667, 7.578], [2.496, 1.023, 11.449], [2.488, 6.514, 11.172], [6.63, 6.561, 7.21], [2.725, 1.775, 7.102], [2.504, 6.864, 6.808], [7.392, 6.573, 8.655], [3.077, 7.824, 11.979], [0.021, 1.104, 11.183], [7.204, 10.438, 13.185], [6.426, 0.661, 8.782], [5.515, 0.285, 10.059], [9.233, 1.769, 11.821], [10.016, 9.482, 6.772], [9.395, 3.806, 5.707], [8.91, 2.952, 10.726], [9.494, 9.97, 15.509], [6.573, 8.371, 10.414], [0.58, 0.2, 6.589], [5.886, 9.837, 12.443], [1.262, 1.297, 7.591], [8.175, 3.65, 8.02], [7.003, 2.709, 5.781], [6.564, 3.521, 10.135], [4.844, 5.448, 10.599], [0.353, 3.848, 6.431], [1.536, 0.612, 9.02], [5.041, 6.431, 7.499], [4.059, 8.651, 10.932], [3.737, 4.37, 6.661], [0.438, 2.568, 14.129], [5.783, 1.675, 6.09], [3.136, 2.977, 6.096], [8.105, 0.614, 11.986], [4.432, 2.27, 5.363], [2.194, 8.934, 12.69], [7.929, 3.869, 6.434], [3.23, 5.282, 10.42], [1.266, 0.34, 10.578], [6.676, 9.743, 8.048], [6.801, 7.912, 6.305], [5.627, 1.62, 7.725], [6.175, 0.134, 5.648], [6.172, 4.586, 12.726], [0.434, 5.36, 7.048], [0.163, 8.031, 6.355], [10.294, 8.515, 9.538], [0.8, 9.288, 10.533], [8.582, 1.366, 18.578], [9.54, 2.375, 13.282], [0.928, 6.899, 7.261], [2.892, 5.455, 8.838], [7.207, 5.324, 6.323], [5.477, 9.409, 10.949], [2.785, 2.562, 12.078], [2.921, 3.762, 10.97], [1.527, 2.976, 12.989], [10.348, 7.248, 18.494], [1.552, 0.248, 22.38], [10.296, 8.353, 24.39], [6.208, 1.517, 20.572], [6.858, 8.293, 18.19], [3.299, 1.664, 22.864], [5.593, 6.827, 18.317], [0.277, 8.861, 20.171], [6.8, 0.295, 24.335], [7.307, 9.598, 19.666], [10.297, 6.913, 22.867], [2.024, 8.987, 17.923], [8.356, 6.836, 18.635], [9.223, 10.316, 19.773], [5.048, 8.028, 22.577], [3.104, 6.825, 20.875], [2.288, 8.557, 19.958], [0.912, 1.236, 18.019], [5.048, 9.501, 23.965], [8.559, 5.499, 22.381], [3.298, 0.295, 24.336], [8.545, 8.025, 22.579], [3.667, 8.984, 16.672], [4.541, 8.513, 20.113], [10.456, 5.603, 17.292], [6.794, 8.354, 24.393], [5.048, 2.779, 22.573], [6.8, 5.544, 24.336], [5.048, 4.25, 23.964], [1.695, 1.596, 19.913], [2.944, 10.44, 19.872], [10.301, 5.544, 24.34], [3.298, 5.546, 24.338], [3.299, 8.355, 24.391], [8.559, 0.248, 22.381], [1.551, 5.498, 22.381], [10.3, 0.293, 24.338], [1.846, 5.255, 20.262], [6.381, 4.617, 20.257], [8.549, 2.776, 22.578], [3.415, 2.199, 20.805], [1.286, 3.546, 19.41], [8.823, 3.273, 16.971], [1.548, 8.026, 22.58], [10.27, 6.125, 20.382], [0.655, 10.231, 16.681], [3.297, 6.915, 22.866], [6.796, 6.915, 22.867], [1.549, 9.5, 23.966], [2.654, 3.021, 16.809], [6.887, 6.971, 20.801], [6.633, 2.956, 18.25], [5.053, 0.252, 22.38], [10.3, 3.104, 24.388], [8.549, 9.499, 23.966], [6.797, 3.105, 24.389], [1.551, 2.776, 22.576], [1.551, 4.25, 23.965], [5.17, 3.082, 19.852], [3.301, 3.104, 24.39], [5.192, 9.635, 17.903], [5.051, 10.401, 19.876], [6.798, 1.666, 22.865], [1.927, 9.261, 15.488], [3.372, 0.638, 16.314], [8.552, 4.25, 23.965], [5.044, 6.346, 20.137], [3.796, 4.697, 19.741], [8.234, 5.511, 20.259], [10.3, 1.663, 22.864], [5.05, 5.5, 22.379], [10.379, 1.256, 20.692], [3.788, 2.021, 16.903], [0.186, 3.801, 15.143], [6.173, 6.839, 14.112], [0.979, 1.228, 14.884], [7.33, 8.812, 16.283], [6.925, 5.514, 13.858], [4.149, 7.163, 15.919], [8.523, 8.811, 15.304], [4.51, 9.21, 14.643], [8.136, 2.814, 18.296], [4.195, 1.81, 18.393], [6.806, 4.59, 15.077], [0.637, 3.446, 17.343], [6.827, 1.073, 14.215], [9.139, 5.208, 15.663], [9.753, 9.245, 17.98], [5.718, 2.758, 14.262], [8.776, 3.754, 19.363], [9.192, 7.456, 15.429], [4.967, 2.538, 16.115], [8.37, 5.703, 13.558], [1.773, 6.729, 18.914], [2.744, 10.47, 13.974], [7.931, 9.11, 13.866]]}, "run_times": ["melt and quench of 2 cells with the learned potential PET-MAD, 64 runs (168 atoms): 2,691 to 5,800 s each on 4 vCPUs (AMD EPYC, Intel Xeon).", "r²SCAN relaxation, 128 runs (168 atoms): 142 to 1,393 s each on 16 vCPUs (AMD EPYC, Intel Xeon).", "HSE06 single point, 4 runs (168 atoms): 432 to 876 s each on 16 vCPUs (AMD EPYC, Intel Xeon)."]}